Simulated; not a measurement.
{"fragment": "O", "formula": "O", "covered_by": "O*, 20 in the cell, or 11.4 a nm²", "face": "Mo(110)", "about": "Part of a network of reactions for the thermal atomic layer deposition of Mo on itself. The slab was cut from the crystal at rev-vdW-DF2's lattice (a = 3.149 Å), and is 6.7 Å thick, with its lowest 50% of atoms held. In rev-vdW-DF2's tests of this slab with Cl, CO and an adatom, a finer k-mesh than the energies' moved an energy of adsorption by up to 0.03 eV (1.5%), a wider cell (where the site was the same) by 0.02 eV (0.8%), and more held layers by 0.02 eV (0.9%), where the percentages are of those energies' mean size. ", "method": "Plane-wave PAW DFT in our DFT code. rev-vdW-DF2 made the structures and vibrations, from starts that learned potentials proposed, and r²SCAN+rVV10, optB88-vdW and RPBE are single points on those structures. optB88-vdW is close kin to rev-vdW-DF2, so their agreement shows little. RPBE has no dispersion, so it binds large fragments too weakly, to the slab and to each other. A star marks what is adsorbed. Energies are electronic, with no zero-point energy unless they say so. PET-MAD ran with D3 dispersion. The slab is Mo100, with its lowest 50 atoms held, in a cell of 1.75 nm² by 20 Å, with a dipole correction. Its k-mesh is 2×2 shifted for structures and 3×3 for energies, which are extrapolated from a Gaussian smearing of 0.2 eV. Each energy had a search for lower electronic states. rev-vdW-DF2's also tested for a magnet, and the other methods have spin only where it found one. In a bond or a structure the slab's atoms are marked (s) and the layer's (l), and z is from the slab's highest atom under the layer alone. Atoms count as bonded within 1.22 times the sum of their covalent radii plus 0.1 Å, and hollows of different stacking aren't told apart. Wavenumbers are with the slab held still, so by the reduced mass the stretch of a bond to one of its atoms is too low, by up to about half where that atom is much the lighter. The layer is held still too, so the stretch of a heavy atom's bond to one of its light atoms can be several times too low. The layer's copies are spectators, and whatever the equation names is added to them. Every structure has that same count, which stay whole on the slab but are arranged anew, and its energy is taken against the layer alone, as its own search arranged it, which needn't be the lowest way. What is added can squeeze the spectators into the rest of a small cell, which can cost more than on a wide face at this coverage. Only a metal atom that is added, bare or in a complex, may bond to spectators, and not if one of its ligands is their like. Any other bond to one counts as another species, and so as another step. Whether such a layer would form, or last at a process's temperature, isn't tested here.", "the_layer_alone_in_rev-vdW-DF2": {"copies_by_their_bonds": {"O to 3 Mo": 16, "O to 4 Mo": 4}}, "known_errors": ["Against 9 binding energies of H, O and small molecules on Ru, Rh and Ir, derived from measurements, the mean absolute error was 0.33 eV (29% of the mean size) in rev-vdW-DF2, 0.49 (43%) in r²SCAN+rVV10, 0.33 (29%) in optB88-vdW and 0.29 (25%) in RPBE. In rev-vdW-DF2, all of them were too strong. RPBE's error is mostly that of NH₃ and two alkanes, which it binds too weakly or not at all. In rev-vdW-DF2, 7 differences between them of over 0.2 eV (0.61 on average) were 25% off, and 100% had the right sign. So rev-vdW-DF2 missed our pass mark (0.2 eV and 25%, with differences under 50% off and 85% right in sign). Trends between faces are barely tested. No measured case had a halogen, a precursor or a large ligand, or was on Mo or a compound.", "That check is of clean faces. Among spectators only two values were checked, water's binding among O on Ru and CO's barrier to burning among O on Rh (with 0.44 of a layer, against the measured 0.5), and the mean absolute error was 0.18 eV (20% of the mean size) in rev-vdW-DF2, 0.33 (37%) in r²SCAN+rVV10, 0.18 (21%) in optB88-vdW and 0.27 (30%) in RPBE. These are too few for a pass.", "A lower arrangement may exist. A fragment that is no step's reactant has seldom had such a start.", "Of 161 random states and tops on covered faces, a search twice as long from another seed found one lower by over 0.1 eV for 29 (18%), by 1.12 eV at most, and only a higher one for 25. It found one for 1 of the 2 that had none.", "In 14 random cases with no spin in the narrower cells, VASP's r²SCAN+rVV10 gave the saddles' heights over their two ends within 0.008 eV of this program's on average (1.0% of their mean size), and 0.04 eV at worst."], "search": "The learned potential PET-MAD relaxed 69 starts, and then 32 changes to the lowest. Some were set aside, as it bonded to a spectator (5 starts). Another learned potential relaxed the lowest again. DFT relaxed 4 of the proposed structures.", "reaction": "H2O(g) → O* + H2(g)", "its_energy_eV": {"covered": {"rev-vdW-DF2": -1.02, "r²SCAN+rVV10": -1.12, "optB88-vdW": -1.06, "RPBE": -0.49, "range": "0.63 eV, 68% of their mean size (0.10 eV without RPBE)", "signs": "agree"}, "clean": {"rev-vdW-DF2": -1.82, "r²SCAN+rVV10": -1.92, "optB88-vdW": -1.91, "RPBE": -1.41}}, "rise_from_the_clean_face_eV": {"rev-vdW-DF2": 0.81, "r²SCAN+rVV10": 0.8, "optB88-vdW": 0.85, "RPBE": 0.92, "range": "0.12 eV, 14% of their mean size (0.05 eV without RPBE)", "signs": "agree"}, "in_rev-vdW-DF2": {"bonded": "O to 3 Mo", "bonded_on_the_clean_face": "O to 3 Mo", "bonds_to_the_slab_Å": {"O1–Mo(s)": [1.98, 2.0, 2.02]}, "bader_charge_e": -1.01, "work_function_eV": {"the_layer_alone": 6.03, "with_it": 6.12}, "wavenumbers_cm-1": "419 489 542", "to_the_nearest_spectators_Å": ["O1–O(l) 2.53", "O1–O(l) 2.73", "O1–O(l) 2.97"], "structure_Å": "O1 0.00 0.00 1.12; Mo(s) -1.43 0.93 0.10; Mo(s) -0.43 -1.65 0.07; Mo(s) 1.46 0.76 -0.07; O(l) -2.40 -0.77 0.97; O(l) 2.72 -0.27 1.13; O(l) 1.76 2.39 1.14"}, "notes": ["Some of the clean face's values are from a cell of another width."], "run_times": ["a search for a fragment's layers with the learned potential PET-MAD (137 atoms): 3,365 s on 16 vCPUs (AMD EPYC).", "anneals by molecular dynamics, and relaxations with a learned potential, and not DFT (120 atoms): 127 s on one shared H100.", "relaxations with a learned potential, and not DFT, 2 runs (120 to 121 atoms): 1 to 2 s each on one shared H100.", "rev-vdW-DF2 relaxation of a slab in our DFT code, 9 runs (120 to 121 atoms): 97 to 361 s each on 16 vCPUs (AMD EPYC, Intel Xeon).", "rev-vdW-DF2 single point on a slab in our DFT code, with a search for lower electronic states, 7 runs (120 to 121 atoms): 73 to 927 s each on 16 vCPUs (AMD EPYC, Intel Xeon).", "a search for a fragment's poses with the learned potential PET-MAD (101 atoms): 49 s on 16 vCPUs (AMD EPYC).", "a search for a fragment's poses among spectators with the learned potential PET-MAD (121 atoms): 325 s on 16 vCPUs (AMD EPYC).", "r²SCAN+rVV10 single point on a slab in our DFT code, with a search for lower electronic states, 3 runs (120 to 121 atoms): 263 to 1,022 s each on 16 vCPUs (AMD EPYC, Intel Xeon).", "optB88-vdW single point on a slab in our DFT code, with a search for lower electronic states, 3 runs (120 to 121 atoms): 92 to 97 s each on 16 vCPUs (AMD EPYC, Intel Xeon).", "RPBE single point on a slab in our DFT code, with a search for lower electronic states, 3 runs (120 to 121 atoms): 58 to 149 s each on 16 vCPUs (AMD EPYC).", "rev-vdW-DF2 force constants of an adsorbate by finite differences in our DFT code (121 atoms): 421 s on 16 vCPUs (Intel Xeon)."]}